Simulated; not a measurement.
{"formula": "SmCdTl", "space_group": "P6_3/mmc", "property": "electron–phonon coupling and superconductivity", "method": {"name": "An attempt at harmonic phonons and their coupling to the electrons by linear response in r²SCAN, without spin–orbit coupling", "program": "our DFT code", "known_error": "In our tests, several metals that have been made had an imaginary phonon in PBEsol, and of the 48 that didn't, three had one in r²SCAN."}, "notes": ["The run wasn't on the structure given, but on the one to which it relaxes again in r²SCAN without moments.", "The remaining notes are on the crystal's structure and ground state.", "A real form can lie above another if it is made at high pressure or temperature. DFT can also misrank two forms, as r²SCAN puts rutile above anatase, and hcp Co above bcc.", "Sm is calculated as trivalent, with its 4f electrons held in the core, so their moment and levels are left out. Its PAW file is pslibrary's, regenerated with an added f projector that was set by agreement with VASP.", "The ground state's values with spin–orbit coupling are our DFT code's without it, plus the changes that VASP finds in r²SCAN, since our DFT code can't add it with our PAW files that hold 4f electrons in the core."], "caution": "The crystal's structure or ground state is in some doubt; see the notes after the results.", "structure": {"cell": {"a": 4.934, "c": 7.409}, "sites": [["Sm", "2a", 0, 0, 0], ["Cd", "2c", "1/3", "2/3", 0.25], ["Tl", "2d", "1/3", "2/3", 0.75]], "relaxed_in": "r²SCAN", "starting_structure": "a calculated one from the Materials Project"}, "values": {"electron_phonon_coupling_lambda": null, "superconducting_temperature_without_4f_moments_K": null}, "ground_state": {"method": "r²SCAN", "program": "our DFT code", "energy_above_hull_meV_per_atom": 58, "magnetic_order_without_4f_moments": "antiferromagnetic"}, "notes_on_the_results": {"notes": ["No value is given. The ground state has moments, which a run in PBEsol didn't keep, and this calculation is of the crystal without them.", "In r²SCAN it has an imaginary harmonic phonon, of 9.8i meV at Γ. The crystal may distort, or be held by its atoms' own motion, or the functional may be wrong. In that phonon, Cd has 71% of the atoms' mean square displacement and Tl 28%. That displacement is 100% along c. Of the mean square motion between Cd and its nearest neighbours (Tl), nearly all is across the bonds.", "The remaining notes are on the crystal's structure and ground state.", "The crystal lies 58 meV per atom above another structure of this formula, one from OQMD in space group P6_3mc.", "Only some starts reach its moments, and DFT often gives such a metal moments that the real one lacks, so this one's may not be real. In the real crystal, ordered 4f spins can induce such weak moments, and set their order."]}, "run_times": {"this_property": ["Our DFT code, r²SCAN single point, 2 runs (6 atoms): 7 s (75 k-points) and 17 s (700 k-points) on 4 vCPUs (Intel Xeon).", "Our DFT code, r²SCAN relaxation (6 atoms, 320 k-points, 5 steps): 19 s on 4 vCPUs (Intel Xeon).", "Our DFT code, r²SCAN DFPT electron–phonon coupling with its ground state, Boltzmann resistivity and Eliashberg equations, stopped early after an imaginary phonon (6 atoms, 144 k-points, 18-point q-mesh): 2.6 min on 16 vCPUs (Intel Xeon).", "Together these used 44 vCPU-minutes."]}}